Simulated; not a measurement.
{"formula": "Y2Pt3ZnSn4", "space_group": "P-4m2", "property": "plasma frequency and Fermi velocity", "method": {"name": "r²SCAN", "program": "The DFT code and BoltzTraP2 26.3.1", "known_error": "In our tests on 28 metals, its plasma frequencies missed the measured ones by 13% in the median and were mostly too high, most of all in the magnets Fe and FeSn, at 1.7 and 2.6 times the measured."}, "notes": ["BoltzTraP2 interpolated the bands from 594 irreducible k-points. The sums over the Fermi surface are at 300 K, without spin–orbit coupling. The plasma frequency is Drude's, unscreened. All electrons are taken to have one mean free path λ, which isn't calculated. Correlations that make electrons heavier are left out.", "The remaining notes are on the crystal's structure and ground state.", "r²SCAN puts grey tin, the reference for Sn, about 0.1 eV per atom too far below white tin, the metal (against the real difference in Mehl et al., arXiv:2010.07168). So a metal's formation energy can be about 0.1 eV too high for each Sn atom, as our fit to measured intermetallics also finds, with a wide scatter. That changes its energy above the hull only where elemental Sn is a competing phase."], "values": {"plasma_frequency_eV": 4.46, "rms_fermi_velocity_1e5_m_per_s": 6.53, "resistivity_times_mean_free_path_1e-16_ohm_m2": 17.6, "lowest_plasma_frequency_eV": 3.79, "highest_plasma_frequency_eV": 4.75, "resistivity_times_mean_free_path_along_best_axis_1e-16_ohm_m2": 15.8, "resistivity_times_mean_free_path_along_worst_axis_1e-16_ohm_m2": 23.0}, "structure": {"cell": {"a": 4.329, "c": 11.5}, "sites": [["Y", "2g", 0, 0.5, 0.2391], ["Pt", "1a", 0, 0, 0], ["Pt", "2g", 0, 0.5, 0.6392], ["Zn", "1b", 0.5, 0.5, 0], ["Sn", "1c", 0.5, 0.5, 0.5], ["Sn", "1d", 0, 0, 0.5], ["Sn", "2g", 0, 0.5, 0.8632]], "relaxed_in": "r²SCAN", "starting_structure": "a guess, made by putting other elements into a known structure and scaling its cell"}, "ground_state": {"method": "r²SCAN", "program": "dft", "energy_above_hull_meV_per_atom": 115, "magnetic_order": "none"}, "notes_on_the_results": {"notes": ["The plasma frequency is 4.75 eV in the ab plane and 3.79 along c, with a root mean square of 4.46. On their own k-mesh, these sums have 0.38 states per eV and atom at the Fermi level.", "The resistivity times λ is 15.8 × 10⁻¹⁶ Ω m² in the ab plane and 23.0 along c, with a harmonic mean of 17.6."]}, "run_times": {"this_property": ["r²SCAN single point with band energies (10 atoms, 196 k-points, bands at 45 k-points): 20 s on 4 vCPUs (AMD EPYC).", "r²SCAN single point with band energies, 6 runs (10 atoms, 196 k-points): from 12 s (bands at 105 k-points) to 41 s (bands at 320 k-points) on 16 vCPUs (AMD EPYC), summing to 2.7 min.", "BoltzTraP2, band interpolation and Boltzmann transport, 4 runs (10 atoms): from 5 s (5 bands, 45 irreducible k-points) to 8 s (6 bands, 594 irreducible k-points) on 4 vCPUs (Intel Xeon), summing to 24 s.", "Together these used 46 vCPU-minutes."]}}